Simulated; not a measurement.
{"formula": "Ba2InUO6", "space_group": "I4/m", "property": "Bader charges", "method": {"name": "r²SCAN+U (U = 1 eV on uranium), with Bader's analysis of the density", "program": "our DFT code", "known_error": "In our tests on over 100 crystals, our DFT code's and VASP's mean charges of an element differed by 0.01 e in the median, and by about 0.3 e at most, in perchlorates, where our DFT code's match a calculation with all the electrons."}, "notes": ["A Bader charge is not an oxidation state: in a salt it's usually smaller, and in an alloy it also counts how the atoms share the space.", "Our own script averages the atoms' charges, and gives any maximum of the density on a bond between two like atoms of a non-metal or metalloid to those atoms.", "The values leave out spin–orbit coupling.", "The remaining notes are on the crystal's structure and ground state.", "The ground state's moments on uranium are the spins alone, without the orbital moments that spin–orbit coupling brings. The real moments on uranium, and their order, may be quite different, or they may vanish.", "In our tests on UO₂, CeO₂ and CeF₃, the gap in r²SCAN+U was about 1 to 3 eV too narrow (against the measured gaps in Chen and Kaltsoyannis, J. Phys. Chem. C 126, 11426, 2022; Lukens et al., Chemical Science, 2023; and Itoh et al., Journal of Luminescence, 2009).", "With spin–orbit coupling a gap in r²SCAN+U is usually too narrow, so it needn't be nearer the real one than the gap without.", "r²SCAN+U can choose the wrong magnetic order, or give one to a crystal that really has none."], "structure": {"cell": {"a": 6.041, "c": 8.636}, "sites": [["Ba", "4d", 0, 0.5, 0.25], ["In", "2a", 0, 0, 0], ["U", "2b", 0, 0, 0.5], ["O", "4e", 0, 0, 0.2516], ["O", "8h", 0.2144, 0.2888, 0]], "relaxed_in": "r²SCAN+U (U = 1 eV on uranium)", "starting_structure": "a calculated one from the Alexandria database"}, "values": {"mean_charges_e": {"Ba": 1.59, "In": 1.96, "U": 2.75, "O": -1.32}, "mean_basin_volumes_Å3": {"Ba": 23.3, "In": 11.4, "U": 14.7, "O": 14.1}}, "ground_state": {"method": "r²SCAN+U", "program": "our DFT code", "energy_above_hull_meV_per_atom": 0, "magnetic_order": "antiferromagnetic"}, "run_times": {"this_property": ["Our DFT code, r²SCAN+U single point with Bader charges (20 atoms, 108 k-points, spin-polarised): 47 s on 16 vCPUs (Intel Xeon)."]}}